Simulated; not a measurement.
{"formula": "ZnGa2Se2S2", "space_group": "P1", "property": "electronic permittivity and Born charges", "method": {"name": "HSE06 perturbation theory, with the ions held, on the structure from r²SCAN", "program": "dft", "known_error": "In our tests of HSE06 on 19 crystals without moments, the electronic permittivity was typically 2% from the measured one, and at worst 35% too low."}, "notes": ["The indices and the reflectance, at normal incidence, hold well below the gap and above the vibrations, and the polarisability is by Clausius and Mossotti's relation. A single permittivity is a mean over directions, and the single index and the reflectance follow from the mean electronic permittivity. The principal indices are listed lowest first, and the birefringence is their spread.", "Tensors have x along a and y in the plane of a and b, and a Born tensor is that of the atom at its site's listed position, with a row for each direction of the field. An element's sites are numbered in the structure's order.", "The structure's stability wasn't tested in HSE06.", "The remaining notes are on the crystal's structure and ground state.", "The gap in r²SCAN is typically 20 to 30% too narrow, by our tests."], "structure": {"cell": {"a": 5.427, "b": 5.458, "c": 6.532, "alpha": 113.81, "beta": 114.32, "gamma": 90.05}, "sites": [["Zn", "1a", 0, 0, 0], ["Ga", "1a", 0.2604, 0.7597, 0.4988], ["Ga", "1a", 0.4989, 0.518, 0.9976], ["Se", "1a", 0.1065, 0.1421, 0.7287], ["Se", "1a", 0.8692, 0.3859, 0.269], ["S", "1a", 0.3841, 0.8827, 0.2522], ["S", "1a", 0.6221, 0.63, 0.745]], "relaxed_in": "r²SCAN", "starting_structure": "a calculated one from the Open Quantum Materials Database"}, "values": {"electronic_permittivity": 5.84, "refractive_index": 2.42, "principal_refractive_indices": [2.395, 2.412, 2.441], "birefringence": 0.046, "reflectance_below_the_gap": 0.172, "electronic_polarisability_Å3_per_formula_unit": 23.3, "electronic_permittivity_tensor": [[5.75, -0.01, 0.04], [-0.01, 5.82, -0.01], [0.04, -0.01, 5.95]], "born_charges_e": [{"site": "Zn", "mean": 2.07, "tensor": [[2.19, 0.31, -0.04], [-0.31, 2.21, 0.01], [-0.07, 0, 1.8]]}, {"site": "Ga1", "mean": 2.66, "tensor": [[2.42, 0.2, -0.01], [-0.21, 2.41, 0], [0.02, 0.09, 3.16]]}, {"site": "Ga2", "mean": 2.67, "tensor": [[2.71, -0.53, 0.04], [0.53, 2.73, 0.02], [0.09, 0.02, 2.58]]}, {"site": "Se1", "mean": -1.68, "tensor": [[-1.52, -0.38, 0.27], [-0.39, -1.79, -0.47], [0.29, -0.44, -1.71]]}, {"site": "Se2", "mean": -1.65, "tensor": [[-1.75, 0.38, -0.43], [0.38, -1.53, -0.41], [-0.44, -0.43, -1.67]]}, {"site": "S1", "mean": -2.04, "tensor": [[-2.13, 0.39, 0.58], [0.4, -1.9, 0.29], [0.47, 0.26, -2.08]]}, {"site": "S2", "mean": -2.04, "tensor": [[-1.91, -0.37, -0.41], [-0.4, -2.13, 0.55], [-0.37, 0.49, -2.07]]}]}, "ground_state": {"method": "r²SCAN", "program": "dft", "energy_above_hull_meV_per_atom": 5, "magnetic_order": "none"}, "run_times": {"this_property": ["HSE06 single point (7 atoms, 36 k-points): 12 s on 16 vCPUs (AMD EPYC).", "HSE06 DFPT permittivity and Born charges with their ground state (7 atoms, 36 k-points, further k-points of its own for the field's response): 2.4 min on 16 vCPUs (AMD EPYC).", "Together these used 41 vCPU-minutes."]}}